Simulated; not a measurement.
{"formula": "Ti2NiPd9", "space_group": "P4/mmm", "property": "magnetocrystalline anisotropy and orbital moments", "method": {"name": "r²SCAN with spin–orbit coupling, in the projected form, by second variation, summed by tetrahedra", "program": "dft", "known_error": "On 20 ferromagnetic metals in our tests, given their measured structures and orders, it had the measured easy direction for 16 and the anisotropy constant within a factor of two for 10, but another order can reverse its sign. r²SCAN has no unique form for spins that can tilt. On 60 random magnets with small cells, in the DFT code but with smearing, older PAW data and coarser k-meshes, the spin–orbit part in its multicollinear form, which we trust less, differed from the projected form's by a median of 21%, and had the other sign for 6. In the projected form, second variation came within 10% of self-consistent runs for 56 of the 58 of those that had both."}, "notes": ["In the calculated order, spins are opposed in half of the Ni–Ni pairs at 3.89 Å and in all at 5.50 Å. The real crystal's pattern can be another.", "The anisotropy is for 0 K, and includes the dipolar energy. We haven't tested the orbital moments against measurements.", "An element's sites are numbered as they come in the structure.", "The remaining notes are on the crystal's structure and ground state.", "r²SCAN can give a metal moments that are too large, or that the real one lacks, and can choose the wrong order."], "values": {"anisotropy_constant_MJ_per_m3": 0.02, "anisotropy_energy_meV_per_magnetic_atom": 0.022, "easy_axis": "a", "hard_axis": "b", "direction_is_clear_of_the_k_point_error": true, "orbital_moments_μB": {"spins along a": {"Ni": 0.092, "Pd4": 0.003}, "spins along c": {"Ni": 0.086, "Pd4": 0.005}}}, "structure": {"cell": {"a": 3.89, "c": 11.581}, "sites": [["Ti", "2g", 0, 0, 0.3263], ["Ni", "1a", 0, 0, 0], ["Pd", "1c", 0.5, 0.5, 0], ["Pd", "2e", 0, 0.5, 0.5], ["Pd", "2h", 0.5, 0.5, 0.3342], ["Pd", "4i", 0, 0.5, 0.1679]], "relaxed_in": "r²SCAN", "starting_structure": "a calculated one from the Alexandria database"}, "ground_state": {"method": "r²SCAN", "program": "dft", "energy_above_hull_meV_per_atom": 29, "magnetic_order": "antiferromagnetic"}, "notes_on_the_results": {"notes": ["Spin–orbit coupling is added to the collinear state by second variation. In r²SCAN the spin moments within atomic spheres are Ni ±1.32 μB.", "The easiest direction is a. Spins along c cost 0.0223 meV per magnetic atom more, and along b, the hardest, 0.0534. The barrier between the first two is K = 0.0204 MJ/m³, to within about 0.0053 from the k-points and how they are summed. The order has less symmetry than the crystal, and this is for the domain whose spins are reversed by the shortest step along b and kept by that along a.", "In meV per magnetic atom, the energy along c less that along a is made of +0.0318 from spin–orbit coupling in second variation with smearing, −0.0116 from removing the smearing and +0.0022 from the dipolar fields between the atoms (without a sample's shape). Half the change in each element's spin–orbit energy is Ti −0.0012, Ni +0.0195, Pd +0.0116. That splits what two elements cause together equally between them, and would add up to the first part if second order were exact.", "Orbital moments are means over a site's atoms, projected on orthogonalised (Löwdin) atomic orbitals, in second variation, and positive where parallel to the atom's spin.", "The dipolar part is summed over the spin density of the run without spin–orbit coupling. It leaves out each atom's field on itself, taking an atom to be all the points that lie nearest to it. With touching spheres as the atoms, it would be +0.0021 meV per magnetic atom, in place of +0.0022.", "In its projected form, r²SCAN sees the spin density only along the direction that is being tested, so a tilt of the spins away from that direction has no exchange field.", "The finest k-mesh has 1,200 points. The directions' energies are summed on it by tetrahedra, which have no smearing but converge more slowly with the k-mesh. The density, the spin and orbital moments and the elements' shares have a Gaussian smearing of 0.1 eV. The PAW data and the cutoff, of 528 eV, are the defaults of the DFT code."]}, "run_times": {"this_property": ["r²SCAN single point (24 atoms, 150 k-points, spin-polarised): 92 s on 16 vCPUs (Intel Xeon).", "NumPy and SciPy, dipolar sum over the spin density: 17 s on 16 vCPUs (Intel Xeon).", "r²SCAN single point with force-theorem magnetic anisotropy, continued from the converged state (24 atoms, 150 k-points, 1,200-point k-mesh for the non-self-consistent bands, spin-polarised): 13 min on 16 vCPUs (Intel Xeon).", "Together these used 4.0 vCPU-hours."]}}